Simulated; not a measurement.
{"formula": "CsAuSe", "space_group": "Cmcm", "property": "orbital make-up of the electronic states", "method": {"name": "r²SCAN+rVV10, with Löwdin's projections of the states", "program": "our DFT code", "known_error": "In our tests on 61 crystals, our DFT code and VASP agreed within 0.05 eV on a centre and 1 point on a share nine times in ten, but another choice of orbitals often changes a share by 10 to 60% of itself, and typically moves a centre by 0.1 eV, or by 0.3 for an early metal's d and 0.7 for a metal's p."}, "notes": ["Our DFT code projects the states on free atoms' orbitals, made orthogonal by Löwdin's method, and our own script averages over energy, so counts and shares are approximate.", "A shell's centre is the mean energy of the middle 80% of its filled states, over all its element's atoms, and its marks are the means around their 10% and 90% points. Its count includes its share of the bonds, so a formally empty shell has one too.", "Energies are from the valence-band top, and states are counted down to −12 eV, or −17 for Cs 5p and Se 4p. A shell may have gaps between its marks, so its centre is a mean and needn't be a level. Weight in a distant band can pull a mark far out, and the centre too.", "The shares of the highest filled and the lowest empty state are means over any states that are degenerate with them. Those within 0.3 eV can differ, since a flatter band nearby can outweigh that state.", "The empty d shell of Cs isn't projected on, so the other atoms' shares take in part of that weight.", "These states are calculated without spin–orbit coupling, which would split Au 5d, Cs 5p and Se 4p.", "The remaining notes are on the crystal's structure and ground state.", "The gap in r²SCAN+rVV10 is typically 20 to 30% too narrow, by our tests.", "With spin–orbit coupling a gap in r²SCAN+rVV10 is usually too narrow, so it needn't be nearer the real one than the gap without."], "caution": "Some of these results are doubtful; see the notes after them.", "structure": {"cell": {"a": 7.095, "b": 8.64, "c": 6.821}, "sites": [["Cs", "4c", 0, 0.3722, 0.25], ["Au", "4a", 0, 0, 0], ["Se", "4c", 0, 0.799, 0.25]], "relaxed_in": "r²SCAN+rVV10", "starting_structure": "a measured one from the Crystallography Open Database"}, "values": {"filled_shells": {"Cs 5p": {"electrons_per_atom": 6.0, "centre_eV": -8.66, "lower_mark_eV": -9.0, "upper_mark_eV": -8.4}, "Au 5d": {"electrons_per_atom": 9.6, "centre_eV": -3.4, "lower_mark_eV": -4.8, "upper_mark_eV": -2.2}, "Se 4p": {"electrons_per_atom": 4.9, "centre_eV": -2.4, "lower_mark_eV": -5.3, "upper_mark_eV": -0.6}}, "shares_within_0.3_eV_of_the_valence_band_top_percent": {"Se 4p": 76, "Au 5d": 20, "the rest": 4}, "shares_within_0.3_eV_of_the_conduction_band_bottom_percent": {"Se 4p": 8, "Au 5d": 5, "the rest": 88}, "shares_of_the_highest_filled_state_percent": {"Se 4p": 79, "Au 5d": 19, "the rest": 2}, "shares_of_the_lowest_empty_state_percent": {"Se 4p": 7, "Au 5d": 6, "the rest": 88}}, "ground_state": {"method": "r²SCAN+rVV10", "program": "our DFT code", "energy_above_hull_meV_per_atom": 0, "magnetic_order": "none"}, "notes_on_the_results": {"notes": ["The highest energy at which Cs 5p holds most of the states is −8.35 eV, and the next band begins 2.60 eV above that.", "The rest of the states lies in shells that aren't named, such as most elements' outer s, or in no orbital, as between the atoms. At the conduction-band bottom it is so large that the named shells are a poor description. Most metals' empty p shells aren't projected on, so their neighbours' counts and shares take in part of that weight.", "The remaining notes are on the crystal's structure and ground state.", "Learned potentials relaxed some other structures of this formula and put them higher, and DFT didn't calculate them, so one may still be lower."]}, "run_times": {"this_property": ["Our DFT code, r²SCAN+rVV10 single point with density of states (6 atoms, 100 k-points, 800-point k-mesh for the density of states): 13 s on 16 vCPUs (AMD EPYC)."]}}